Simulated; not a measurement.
{"formula": "Bi2O3", "space_group": "Pccn", "property": "quasiparticle band gap", "method": {"name": "G₀W₀ from r²SCAN, without phonons or spin–orbit coupling, but for the values that name the coupling", "program": "dft", "known_error": "In our tests on nine simple compounds of Tl, Pb or Bi, G₀W₀ from r²SCAN was 0.3 eV too wide on average with spin–orbit coupling."}, "notes": ["For the gap with spin–orbit coupling, each band edge is moved as the coupling moves it in r²SCAN.", "Excitons absorb light below this gap: by some tens of meV in a covalent semiconductor, by up to several tenths of an eV in an oxide, and by 1 to 4 eV where molecular ions or separate groups, such as NO₂⁻ or VO₄³⁻, hold them.", "The DFT code gives the quasiparticle levels, and our own scripts extrapolate them in plane waves and k-points and interpolate them onto a denser mesh of k-points."], "structure": {"cell": {"a": 5.118, "b": 12.689, "c": 5.602}, "sites": [["Bi", "8e", 0.0418, 0.1261, 0.1823], ["O", "4c", 0.25, 0.25, 0.4902], ["O", "8e", 0.1256, 0.0575, 0.8343]], "relaxed_in": "r²SCAN", "starting_structure": "a measured one from the Crystallography Open Database"}, "values": {"band_gap_eV": 3.63, "gap_type": "direct", "valence_top_at": "Γ", "conduction_bottom_at": "Γ", "least_direct_gap_eV": 3.63, "numerical_error_eV": 0.08, "quasiparticle_weight_at_valence_top": 0.76, "quasiparticle_weight_at_conduction_bottom": 0.81, "gap_between_the_same_states_in_r²SCAN_eV": 2.7, "gap_between_the_same_states_with_bare_exchange_eV": 9.3, "band_gap_with_spin_orbit_eV": 3.54, "least_direct_gap_with_spin_orbit_eV": 3.54}, "measured": ["Measured on Bi2O3 (tetragonal): band gap 2.78 eV.", "Measured on Bi2O3 (β, tetragonal, P-421c): band gap 2.58 eV.", "Measured on Bi2O3 (P21/c): band gap 2.8 eV (approximate).", "Measured on Bi2O3 (phase not stated): band gap 2.8 eV (300 K, direct)."], "ground_state": {"method": "r²SCAN", "program": "dft", "energy_above_hull_meV_per_atom": 0, "band_gap_eV": 2.7, "band_gap_with_spin_orbit_eV": 2.61, "magnetic_order": "none"}, "notes_on_the_results": {"notes": ["On 18 k-points, with the screening and the empty bands cut off at 100 eV, G₀W₀'s gap is an unconverged 3.23 eV. Extrapolating the mesh, from 8 and 18 points, changes that by −0.01 eV. Extrapolating the basis, by runs with harder PAW files and cutoffs of up to 260 eV on a coarser mesh, and by a remainder that is fitted to higher cutoffs in small cells, changes it by +0.41 eV. The numerical error is about ±0.08 eV, mostly from the basis."]}, "run_times": {"this_property": ["G₀W₀@r²SCAN quasiparticle energies with their ground state, 3 runs (20 atoms): from 21 s (2 k-points, 922 bands, 100 eV screening cutoff) to 38 s (8 k-points, 922 bands, 100 eV screening cutoff) on 4 vCPUs (AMD EPYC), summing to 96 s.", "G₀W₀@r²SCAN quasiparticle energies with their ground state, 2 runs (20 atoms): 29 s (2 k-points, 1,879 bands, 165 eV screening cutoff) and 42 s (18 k-points, 922 bands, 100 eV screening cutoff) on 16 vCPUs (AMD EPYC).", "G₀W₀@r²SCAN quasiparticle energies with their ground state (20 atoms, 2 k-points, 3,591 bands, 260 eV screening cutoff): 60 s on 60 vCPUs (Intel Xeon).", "r²SCAN single point with band energies (20 atoms, 24 k-points, bands at 7 k-points): 16 s on 4 vCPUs (AMD EPYC).", "r²SCAN+SOC single point with band energies (20 atoms, 24 k-points, with a search for the band edges over many further k-points): 22 s on 16 vCPUs (AMD EPYC).", "Together these used 92 vCPU-minutes."]}}